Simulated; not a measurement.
{"formula": "Rh5Pt6Zn", "space_group": "Immm", "property": "Bader charges", "method": {"name": "r²SCAN, with Bader's analysis of the density", "program": "our DFT code", "known_error": "In our tests on over 100 crystals, our DFT code's and VASP's mean charges of an element differed by 0.01 e in the median, and by about 0.3 e at most, in perchlorates, where our DFT code's match a calculation with all the electrons."}, "notes": ["Sites are numbered by element in the order of the structure's list, and are given only where an element's atoms differ by 0.05 e or more.", "A Bader charge is not an oxidation state: in a salt it's usually smaller, and in an alloy it also counts how the atoms share the space.", "Our own script averages the atoms' charges, and gives any maximum of the density on a bond between two like atoms of a non-metal or metalloid to those atoms.", "Electrons between the atoms, as in an electride, count as an atom's unless the density has a maximum there.", "The values leave out spin–orbit coupling.", "The remaining notes are on the crystal's structure and ground state.", "The magnetic orders were compared without spin–orbit coupling, which is strong on Rh, and can change which is lowest.", "r²SCAN can give a metal moments that are too large, or that the real one lacks, and can choose the wrong order."], "structure": {"cell": {"a": 3.87, "b": 7.767, "c": 11.579}, "sites": [["Rh", "2a", 0, 0, 0], ["Rh", "4i", 0, 0, 0.3332], ["Rh", "4j", 0.5, 0, 0.1644], ["Pt", "4h", 0, 0.2472, 0.5], ["Pt", "8l", 0, 0.2526, 0.1664], ["Zn", "2d", 0.5, 0, 0.5]], "relaxed_in": "r²SCAN", "starting_structure": "a calculated one from the Alexandria database"}, "values": {"mean_charges_e": {"Rh": 0.17, "Pt": -0.26, "Zn": 0.72}, "charges_of_unlike_sites_e": {"Rh1": 0.24, "Rh2": 0.13, "Rh3": 0.17}, "mean_basin_volumes_Å3": {"Rh": 13.7, "Pt": 16.0, "Zn": 9.8}}, "ground_state": {"method": "r²SCAN", "program": "our DFT code", "energy_above_hull_meV_per_atom": 24, "magnetic_order": "ferromagnetic"}, "run_times": {"this_property": ["Our DFT code, r²SCAN single point with Bader charges (12 atoms, 640 k-points, spin-polarised): 1.7 min on 16 vCPUs (Intel Xeon)."]}}